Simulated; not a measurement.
{"formula": "PtS2", "space_group": "P-3m1", "property": "point defect", "of": {"defect": "Eu on Pt's site"}, "method": {"name": "DD-RSH-CAM supercell at one k-point, with the atoms held where r²SCAN+rVV10 left them after a search in PBEsol, and corrected for its size", "program": "VASP 6.6.1, with our DFT code for the band gap and the permittivities, and pydefect 0.10.1 for the correction", "known_error": "Levels of a 4f shell weren't checked against measurement, but in r²SCAN Eu's lay 1.1 and 2.9 eV nearer the valence band, in two crystals, than an empirical model of spectra puts them."}, "notes": ["Charges from +1 to −3 were calculated, in a supercell of 54 atoms whose images lie 10.7 Å apart. There, at one mean-value k-point, away from Γ, VASP relaxed eleven defect structures with PBEsol, and then, with r²SCAN+rVV10, the best at each charge that the defect held. A relaxation stops, often at its first step in the second functional, once it is predicted to gain under 4 meV more in the first or 8 meV in the second, and that gain is counted. One that runs out of steps may have up to 50 meV left. The size correction (after Kumagai and Oba) uses a static permittivity of 9.9 to 19.4 by axis.", "Where Eu has a partly filled d or f shell, its levels are less sure, since its structures and spins are r²SCAN's, and a hybrid too can misplace such a shell. Spin–orbit coupling is left out, though it is strong in the f shell of Eu.", "Each charge's spin was set by Hund's rule. Only the nearest neighbours are listed, so longer bonds may be left out."], "caution": "Some of these results are doubtful; see the notes after them.", "values": {"host_band_gap_eV": 1.07, "further_charges_may_be_stable": true}, "structure": {"cell": {"a": 3.552, "c": 5.127}, "sites": [["Pt", "1a", 0, 0, 0], ["S", "2d", "1/3", "2/3", 0.2391]], "relaxed_in": "r²SCAN+rVV10", "starting_structure": "a measured one from the Crystallography Open Database"}, "ground_state": {"method": "r²SCAN+rVV10", "program": "our DFT code", "energy_above_hull_meV_per_atom": 0, "magnetic_order": "none"}, "notes_on_the_results": {"notes": ["VASP then ran DD-RSH-CAM on two of the defect's structures and on the perfect cell, with the atoms held. Those are the states that were stable in r²SCAN or might become so, and the hybrid hasn't tested any other charge. The valence-band top is the perfect cell's highest level, moved by r²SCAN's step from its k-point to the true top, and the gap of 1.1 eV is DD-RSH-CAM's by our DFT code. These values leave out spin–orbit coupling, which widens the ground state's gap by 0.05 eV. DD-RSH-CAM's share of exact exchange falls from 100% at short range to 7% at long range, which is the inverse of the crystal's electronic permittivity, and is half way between at 0.4 Å. Where a band edge is made of d levels whose shell isn't full, DD-RSH-CAM's gap can be far too wide: by 1 to 3 eV in the monoxides from MnO to NiO (Liu et al., 2020, J. Phys.: Condens. Matter 32, 015502). In our tests it is 0.7 eV too wide in TiO₂, whose shell is empty, and in LiCoO₂, whose cobalt has no moment, it is 6.5 eV where HSE06 gives 4.2.", "As the Fermi level rises through the gap, the defect's charge goes from 0 to −1. (0/−1) isn't settled: at a charge of 0, a further hole may well be held like the one before it, but this method can't show by how much. It isn't known whether the defect can turn positive.", "Counting from the valence-band top, the study from r²SCAN+rVV10's energies, in HSE06's gap of 1.2 eV, has (0/−1) not settled; (−1/−2) not settled. Not all of that study's levels are settled.", "At a charge of −1, with six unpaired electrons and 98% of the atoms' spin on one Eu, it has 6 S at 2.71 Å, where Pt had 6 S at 2.39 Å.", "In DD-RSH-CAM some of the charge is in a band at a charge of −2, so that state is left out.", "At a charge of −1, DD-RSH-CAM leaves a force of 1.2 eV/Å, net of any in the perfect cell, on an atom, so that state might gain up to some tenths of an eV by relaxing.", "These further numbers aren't settled. A state at a charge of −2 isn't counted, since some of the charge is in a band. If it is counted, then by DD-RSH-CAM's own states, at −1 and −2, (−1/−2) lies 0.44 eV above the valence-band top. The energy of so spread an electron depends on the cell. At its one k-point, the perfect crystal's lowest empty level lies 0.30 eV above the conduction-band bottom, and the electron gains up to 0.13 eV by exchange with itself.", "The remaining notes are on the crystal's structure and ground state.", "At its size, the gap in r²SCAN+rVV10 is typically 20 to 40% too narrow, by our tests, and can be under half the real one."]}, "run_times": {"this_property": ["Our DFT code, r²SCAN DFPT permittivity and Born charges with their ground state (3 atoms, 450 k-points, 576-point k-mesh for the field's response in a reduced basis): 3.8 min on 4 vCPUs (Intel Xeon).", "Our DFT code, RPA@r²SCAN dielectric matrix at one q-point with its ground state (3 atoms, 9 k-points, 503 empty bands, 150 eV screening cutoff): 5 s on 4 vCPUs (Intel Xeon).", "Our DFT code, DD-RSH-CAM single point, 2 runs (3 atoms, 288 k-points): 8 to 10 s each on 16 vCPUs.", "Our DFT code, DD-RSH-CAM's screened stand-in single point with band energies (3 atoms, 288 k-points, bands at 3 k-points): 17 s on 16 vCPUs (Intel Xeon).", "Our DFT code, r²SCAN single point, 2 runs (3 atoms): 2 s (240 k-points) and 7 s (864 k-points) on 4 vCPUs (Intel Xeon).", "Our DFT code, r²SCAN single point with band energies, 4 runs (3 atoms): from 2 s (384 k-points, bands at 4 k-points) to 11 s (450 k-points, bands at 232 k-points) on 4 vCPUs, summing to 23 s.", "Our DFT code, HSE06 single point with band energies (3 atoms, 288 k-points, bands at 3 k-points): 16 s on 16 vCPUs (AMD EPYC).", "Our DFT code, HSE06 single point (3 atoms, 288 k-points): 7 s on 16 vCPUs (AMD EPYC).", "Our DFT code, r²SCAN DFPT Γ-point phonons, permittivity and Born charges with their ground state (3 atoms, 450 k-points, 576-point k-mesh for the field's response in a reduced basis): 79 s on 4 vCPUs (AMD EPYC).", "pydefect, finite-size charge corrections, 15 runs: 2 to 3 s each on 4 vCPUs, summing to 37 s.", "Its runs, timed or not, include those on the perfect crystal, and the semilocal search for the defect's structures."]}}